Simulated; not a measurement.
{"formula": "LiMnH4P4O14", "space_group": "P-1", "property": "effective masses", "method": {"name": "r²SCAN+U+rVV10 without spin–orbit coupling or phonons, as the bare bands' conductivity masses, averaged over each edge's carriers at 300 K", "program": "The DFT code and BoltzTraP2 26.3.1"}, "notes": ["A carrier's mass is the harmonic mean over directions.", "The distance to the next band is the least at one k-point, among the states within 0.1 eV of the edge.", "The moments are held in their order, which a real crystal may have lost at 300 K. Another order, even of nearly the same energy, can halve or double a heavy mass.", "Values are capped at 50 mₑ. A heavier mass is only rough, and the interpolation's noise can make it far too light.", "These masses can depend strongly on the U, and with the same U two codes differed by a quarter in one of our tests. Real carriers in such a crystal may hop as small polarons, which are left out.", "The remaining notes are on the crystal's structure and ground state.", "In our tests on oxides, the gap in r²SCAN with a U missed measured ones by 0.5 eV on average, and was about as often too wide as too narrow.", "r²SCAN+U+rVV10 can choose the wrong magnetic order, or give one to a crystal that really has none."], "caution": "Some of these results are doubtful; see the notes after them.", "values": {"electron_mass_mₑ": "over 50", "electron_masses_by_direction_mₑ": {"at 3° from c": 23, "at 8° from b": "over 50", "at 3° from the normal to the bc plane": "over 50"}, "electron_mass_within_layers_mₑ": "over 50", "electron_density_of_states_mass_mₑ": 17, "effective_density_of_conduction_states_at_300_K_per_cm3": 1.8e+21, "distance_to_the_next_conduction_band_of_its_spin_eV": 1.92, "hole_mass_mₑ": "over 50", "hole_masses_by_direction_mₑ": {"at 2° from [101]": 30, "at 18° from [10−1]": "over 50", "at 3° from the normal to the ac plane": "over 50"}, "hole_mass_within_layers_mₑ": "over 50", "hole_density_of_states_mass_mₑ": 20, "effective_density_of_valence_states_at_300_K_per_cm3": 2.2e+21, "distance_to_the_next_valence_band_of_its_spin_eV": 0.45}, "structure": {"cell": {"a": 5.317, "b": 6.747, "c": 7.509, "alpha": 85.64, "beta": 100.93, "gamma": 109.61}, "sites": [["Li", "1a", 0, 0, 0], ["Mn", "1e", 0.5, 0.5, 0], ["H", "2i", 0.1361, 0.1846, 0.4482], ["H", "2i", 0.3844, 0.0594, 0.3296], ["P", "2i", 0.0344, 0.6572, 0.7743], ["P", "2i", 0.4126, 0.7522, 0.3134], ["O", "2i", 0.0521, 0.819, 0.6152], ["O", "2i", 0.1056, 0.2993, 0.0833], ["O", "2i", 0.1351, 0.5654, 0.3137], ["O", "2i", 0.3203, 0.6573, 0.8381], ["O", "2i", 0.3135, 0.9422, 0.2398], ["O", "2i", 0.4367, 0.2157, 0.4963], ["O", "2i", 0.4315, 0.295, 0.8179]], "relaxed_in": "r²SCAN+U+rVV10 (U = 1.7 eV on Mn)", "starting_structure": "a calculated one from the Materials Project"}, "ground_state": {"method": "r²SCAN+U+rVV10", "program": "dft", "energy_above_hull_meV_per_atom": 13, "magnetic_order": "antiferromagnetic"}, "notes_on_the_results": {"notes": ["Electrons: 23.0 mₑ at 3° from c, 400 at 8° from b and 3300 at 3° from the normal to the bc plane, with a harmonic mean of 65. Within the layers the mass runs from 270 mₑ at 4° from [1−10] to 880 at 18° from [110], with a harmonic mean of 420. Their density-of-states mass, with all bands and valleys, is 17.2 mₑ. At the edge's own wavevector, the next band of its spin lies 1.97 eV higher. Among the states within 0.1 eV of the edge, that vertical distance falls to about 1.92 eV.", "Holes: 30.4 mₑ at 2° from [101], 53 at 18° from [10−1] and 750 at 3° from the normal to the ac plane, with a harmonic mean of 56. Within the layers the mass runs from 44.9 mₑ along a to 700 normal to the ac plane, with a harmonic mean of 84, or 47.3 with the heavier counted as 50. Their density-of-states mass, with all bands and valleys, is 19.9 mₑ. At the edge's own wavevector, the next band of its spin lies 0.58 eV lower. Among the states within 0.1 eV of the edge, that vertical distance falls to about 0.45 eV.", "The gap of these bands, 2.33 eV, is well under HSE06's, 3.98, but HSE06 can overstate the gaps of such compounds, so either may be the nearer.", "The magnetic cell is twice as large as the crystal's primitive cell. That folds the bands, so the next band can be the same one, brought from another wavevector.", "The remaining notes are on the crystal's structure and ground state.", "The crystal's relaxation moved far from the starting structure."], "on_the_method": {"known_error": "We have no test on magnets or on bands as narrow as its electrons' and holes', whose masses depend strongly on the functional and the U, and whose real carriers often hop as small polarons."}}, "run_times": {"this_property": ["r²SCAN+U+rVV10 single point with band energies, 5 runs (48 atoms, 96 k-points, spin-polarised): from 23 s (bands at 1 k-point) to 1.9 min (bands at 61 k-points) on 16 vCPUs, summing to 7.0 min.", "BoltzTraP2, band interpolation and Boltzmann transport (48 atoms, 6 bands, 61 irreducible k-points): 3 s on 4 vCPUs (AMD EPYC).", "Together these used 1.9 vCPU-hours."]}}